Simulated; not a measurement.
{"formula": "ScRu2Ga", "space_group": "P4/mmm", "property": "electric field gradients and quadrupole couplings", "method": {"name": "r²SCAN", "program": "dft", "known_error": "In our tests on 74 crystals, 83 quadrupole couplings of various elements lay typically 10% from the measured ones, and within 25% four times in five, though small ones can be far off."}, "notes": ["The gradients are for atoms at rest. Vzz is the tensor's principal value of largest size. A coupling is the size of eQVzz/h, for the isotope's tabulated quadrupole moment Q (Stone, IAEA, INDC(NDS)-0833, 2021)."], "caution": "Some of these results are doubtful; see the notes after them.", "structure": {"cell": {"a": 3.15, "c": 6.033}, "sites": [["Sc", "1a", 0, 0, 0], ["Ru", "2h", 0.5, 0.5, 0.2712], ["Ga", "1b", 0, 0, 0.5]], "relaxed_in": "r²SCAN", "starting_structure": "a calculated one from the Open Quantum Materials Database"}, "values": {"sites": {"Sc": {"Vzz_1e21_V_per_m2": -0.43, "asymmetry": 0.0, "isotope": "45Sc", "quadrupole_coupling_size_MHz": 2.31, "highest_NQR_line_MHz": 0.495}, "Ru": {"Vzz_1e21_V_per_m2": 0.62, "asymmetry": 0.0, "isotope": "101Ru", "quadrupole_coupling_size_MHz": 6.95, "highest_NQR_line_MHz": 2.08}, "Ga": {"Vzz_1e21_V_per_m2": -2.64, "asymmetry": 0.0, "Vzz_axis": "along c", "isotope": "69Ga", "quadrupole_coupling_size_MHz": 10.9, "highest_NQR_line_MHz": 5.46}}}, "ground_state": {"method": "r²SCAN", "program": "dft", "energy_above_hull_meV_per_atom": 50, "magnetic_order": "none"}, "notes_on_the_results": {"notes": ["By Löwdin's projections, Ga's p orbital along the axis of Vzz holds 0.83 electrons, and the two across it 0.73 each on average. These counts move charge from anions to cations, so they compare only between sites with like neighbours, and to about 0.03 electron. In our tests an imbalance of under 0.2 electron followed the gradient poorly.", "At Sc and Ru, a coarser mesh of k-points may change the gradient by up to a quarter, or by 0.04 × 10²¹ V/m² where it is small.", "The remaining notes are on the crystal's structure and ground state.", "The crystal lies 50 meV per atom above another structure of this formula, one from OQMD in space group P4/mmm too but with its atoms arranged differently."]}, "run_times": {"this_property": ["r²SCAN single point with electric field gradients (4 atoms, 16,250 k-points): 21 s on 16 vCPUs (Intel Xeon).", "r²SCAN single point with electric field gradients (4 atoms, 6,498 k-points): 24 s on 4 vCPUs (Intel Xeon).", "r²SCAN single point (4 atoms, 3,584 k-points): 25 s on 4 vCPUs (Intel Xeon).", "Together these used 8.9 vCPU-minutes."]}}